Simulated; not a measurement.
{"material": "amorphous SiO₂/largely crystalline HfO₂ with an oxide layer of 75% Ti and 25% C", "family": "dipole layers between amorphous silica and largely crystalline hafnia", "design": {"dopant": "Ti", "codopant": "C", "share": 25}, "added_cations_1e14_per_cm2": {"C": 1.81, "Ti": 5.44}, "method": "Learned potentials made this structure. NEP89 quenched the two films, and PET-MAD relaxed them, and then, with every mass set to 25 u, melted the middle of the stack at 5000 K, held it at 3200 K for 4.5 ps, cooled it to 1400 K in 9 ps and then to 100 K, and relaxed it. r²SCAN at 500 eV (PAW, Γ point, dipole correction) then relaxed it for up to 12 steps, towards 0.12 eV/Å. Atoms tagged 0 stayed where the potentials put them, and those tagged 2 moved as one body. The undoped stacks' and crystalline oxides' values were calculated beforehand in the DFT code, with the same PAW files. A threshold shift is the vacuum step of a blank, which is the same stack with a layer of HfO₂, less this stack's. In trials with C alone, no chain of bonds joined the silica to the hafnia in 12 of 16 cells. The shift of such a cell is that of two separate faces with the oxide between them, and not of a bonded gate stack. About half of the carbon was free CO₂.", "check_against_measurements": "This method missed its check: for six elements, differences between mean shifts were 0.32 V off, where 0.25 was allowed and predicting no change gives 0.44. That supports a large change's direction, and not its size. The other quantities are unchecked. No measured shift was compared for C. Measured with Ti alone, in other stacks: about +0.25 V for 1 nm of its oxide (Maeng et al., Applied Physics Letters 96, 082905, 2010).", "limits": "There is no silicon channel, gate metal or fixed charge, and the layer was put at the interface by hand. The potentials have no explicit long-range electrostatics. PET-MAD's energies favour large dipoles more than r²SCAN's do, so it probably exaggerates differences between layers. The slab's free faces can set its gap. The melt's height is fixed by an assumed volume for each oxide, which the added thickness mostly repeats.", "note": "This is one small glass. Its step scatters from glass to glass by 0.6 to 1.2 V, depending on the layer, so only the mean of many is a prediction. A state's shares are as the DFT code divides it among the atoms, and another division would give other shares.", "zero_of_the_shifts": "The blank only adds HfO₂ to HfO₂, which should shift nothing, yet its vacuum step lies 0.26 ± 0.05 V from that of the stack with no layer, for an unknown cause. So the zero of these shifts is unsure by about that much, and those from the blank were mostly more negative than the measured ones. This layer's mean shift is negative from the blank and positive from the stack with no layer, so the calculation doesn't show which way it moves a threshold.", "threshold_shift_of_all_cells_V": {"mean": -0.143, "standard_error": 0.059, "cells": 124, "mean_from_the_stack_with_no_layer": 0.131}, "r2SCAN": {"vacuum_step_hafnia_less_silica_eV": -1.921, "slab_gap_eV": 3.31, "highest_filled_state_shares": {"O": 0.96, "Si": 0.01, "Hf": 0.02, "Ti": 0.01, "C": 0.0}, "lowest_empty_state_shares": {"O": 0.21, "Si": 0.0, "Hf": 0.03, "Ti": 0.74, "C": 0.02}, "threshold_shift_V": 0.276, "largest_force_left_eV_per_angstrom": 0.387, "dopants": {"C": {"effective_coordination_number": 2.98, "oxygen_bond_angstrom": 1.279, "share_of_its_oxygens_on_Si": 0.17, "share_of_its_oxygens_on_Hf": 0.33}, "Ti": {"effective_coordination_number": 4.25, "oxygen_bond_angstrom": 1.862, "share_of_its_oxygens_on_Si": 0.39, "share_of_its_oxygens_on_Hf": 0.39}}, "Si_O_Si_bridges": 42, "oxygens_on_one_Si": 12, "O_O_bonds": 0}, "structure_from_the_learned_potentials": {"cell_angstrom": [10.5, 10.5, 29.0], "elements": "O O O O O O Si Si Si O O O Si O Si Si Si Si O O O O O Si O O O Si O O Si O O O Si O O O Si O O Si O O O O O Si Si O Si O O O O O Si O O Si O Si O Si Si Si O O Si O O O O Hf Hf O Hf Hf O O Hf O O O Hf O O O O O O O Hf O Hf O O O O O Hf Hf O O O Hf Hf Hf O Hf O Hf O O O Hf O Hf O O O O O Hf O O O O O Hf O O Hf O Hf O O O Hf O O Hf Hf O O O O O O O Ti O C Ti O O O O O O O Ti Ti O Ti O C Ti", "tags": "110011000000110100011000011101011011011011000001000010111000010101010111122221121222212121222121212221222112111121121212212111122212111111112212111111111111111111111111", "positions_angstrom": [[2.112, 6.918, 13.342], [3.556, 5.311, 10.528], [2.245, 6.961, 5.831], [9.739, 0.756, 5.044], [0.791, 1.202, 10.985], [6.689, 0.033, 10.311], [4.377, 3.445, 6.612], [8.325, 4.834, 6.393], [2.793, 5.748, 6.759], [3.972, 4.904, 5.98], [1.731, 2.239, 8.683], [9.006, 8.667, 5.372], [6.326, 8.854, 13.18], [5.153, 1.07, 12.424], [6.05, 4.673, 8.621], [6.63, 0.731, 11.792], [5.438, 9.182, 6.449], [8.047, 7.608, 6.169], [8.058, 1.578, 6.815], [2.868, 2.791, 11.059], [3.758, 7.863, 10.244], [2.16, 9.079, 7.582], [0.265, 2.458, 6.621], [9.608, 6.411, 8.404], [4.755, 3.789, 8.173], [6.88, 3.927, 9.807], [2.188, 4.786, 12.73], [0.961, 10.065, 11.17], [3.973, 8.956, 5.773], [9.096, 3.878, 11.393], [6.451, 1.424, 6.693], [7.345, 2.162, 11.74], [2.604, 1.87, 14.046], [10.213, 9.863, 7.252], [10.152, 5.015, 11.021], [0.808, 4.031, 10.398], [1.187, 9.284, 5.174], [5.61, 6.126, 9.19], [1.854, 2.021, 15.462], [9.506, 5.06, 7.505], [9.471, 5.992, 9.919], [3.346, 4.212, 11.661], [5.422, 9.258, 8.092], [1.712, 4.614, 7.231], [3.032, 2.526, 6.499], [6.487, 8.022, 6.042], [5.645, 2.652, 5.981], [4.061, 6.484, 9.516], [9.346, 2.083, 5.955], [3.34, 6.514, 8.072], [2.411, 8.58, 6.046], [6.914, 4.845, 7.24], [7.284, 10.115, 12.757], [8.411, 7.38, 7.778], [0.598, 9.466, 9.713], [0.079, 9.195, 12.266], [1.47, 2.52, 10.272], [0.404, 7.352, 8.175], [8.251, 6.157, 5.456], [1.647, 2.975, 7.253], [6.047, 0.08, 5.889], [3.888, 9.237, 11.089], [5.942, 1.275, 8.226], [7.501, 3.7, 11.3], [10.173, 9.781, 5.63], [5.57, 10.496, 9.141], [8.738, 3.546, 5.471], [4.206, 10.423, 10.007], [0.667, 8.96, 8.195], [0.832, 8.398, 15.088], [2.458, 9.691, 11.674], [4.53, 3.839, 12.671], [7.076, 7.451, 12.907], [1.933, 4.48, 22.423], [8.93, 4.474, 22.429], [0.181, 0.339, 22.132], [0.186, 7.064, 23.525], [6.811, 7.885, 19.807], [8.778, 4.28, 14.476], [7.184, 5.589, 22.144], [5.012, 9.132, 16.41], [7.184, 0.34, 22.138], [5.436, 5.92, 23.956], [0.166, 3.06, 21.94], [3.682, 1.811, 23.524], [0.197, 8.86, 17.612], [1.931, 0.671, 23.942], [5.442, 7.307, 17.096], [5.43, 3.108, 23.909], [0.347, 6.22, 16.719], [1.941, 8.364, 23.888], [3.7, 8.313, 21.936], [0.178, 1.812, 23.524], [10.216, 6.812, 19.556], [3.691, 7.066, 23.524], [3.804, 2.393, 18.847], [8.937, 8.361, 23.902], [6.014, 9.011, 14.746], [1.937, 5.924, 23.948], [1.925, 3.11, 23.89], [5.437, 9.726, 22.42], [9.5, 5.607, 18.179], [8.933, 0.666, 23.949], [3.686, 0.34, 22.13], [5.441, 8.362, 23.899], [8.171, 0.358, 18.79], [6.604, 5.818, 16.917], [5.436, 4.475, 22.432], [0.582, 3.099, 15.568], [3.662, 4.129, 19.574], [1.845, 4.084, 20.365], [4.81, 2.308, 17.091], [5.428, 0.665, 23.947], [2.486, 5.34, 14.851], [3.093, 5.206, 18.01], [7.18, 1.812, 23.531], [7.223, 9.114, 18.334], [8.932, 9.725, 22.422], [3.336, 9.305, 15.333], [8.939, 5.918, 23.953], [3.69, 3.061, 21.943], [3.212, 8.982, 17.84], [3.688, 5.588, 22.139], [1.752, 4.742, 16.71], [5.325, 0.448, 17.132], [5.49, 4.401, 20.367], [9.037, 4.147, 20.082], [8.924, 3.109, 23.907], [7.178, 3.059, 21.946], [1.935, 9.73, 22.416], [8.886, 9.473, 20.25], [0.183, 5.586, 22.138], [3.816, 8.67, 19.759], [5.471, 9.577, 20.289], [0.144, 8.673, 19.656], [8.97, 1.335, 14.787], [0.427, 4.043, 18.137], [8.617, 0.985, 16.888], [0.164, 2.987, 19.84], [4.995, 7.106, 19.754], [0.18, 8.311, 21.939], [7.189, 7.066, 23.531], [7.084, 3.783, 19.417], [7.19, 8.31, 21.941], [8.431, 6.86, 16.84], [2.875, 2.871, 16.436], [1.436, 0.622, 16.152], [9.959, 1.256, 19.3], [4.973, 8.92, 12.242], [9.321, 7.168, 14.312], [0.265, 7.65, 13.242], [6.982, 4.817, 12.341], [8.851, 0.452, 15.713], [9.781, 7.921, 16.055], [10.431, 6.108, 12.196], [8.374, 4.04, 17.204], [8.933, 9.709, 15.554], [7.455, 5.972, 18.98], [1.93, 9.333, 20.284], [5.248, 2.43, 15.092], [6.519, 5.663, 14.972], [1.924, 9.366, 16.364], [9.149, 3.148, 15.658], [6.991, 1.851, 19.149], [4.385, 2.237, 13.569], [5.801, 4.035, 17.738], [2.277, 5.706, 13.657], [7.654, 5.883, 13.641]]}, "structure_after_r2SCAN": {"cell_angstrom": [10.5, 10.5, 29.0], "elements": "O O O O O O Si Si Si O O O Si O Si Si Si Si O O O O O Si O O O Si O O Si O O O Si O O O Si O O Si O O O O O Si Si O Si O O O O O Si O O Si O Si O Si Si Si O O Si O O O O Hf Hf O Hf Hf O O Hf O O O Hf O O O O O O O Hf O Hf O O O O O Hf Hf O O O Hf Hf Hf O Hf O Hf O O O Hf O Hf O O O O O Hf O O O O O Hf O O Hf O Hf O O O Hf O O Hf Hf O O O O O O O Ti O C Ti O O O O O O O Ti Ti O Ti O C Ti", "tags": "110011000000110100011000011101011011011011000001000010111000010101010111122221121222212121222121212221222112111121121212212111122212111111112212111111111111111111111111", "positions_angstrom": [[2.01, 7.002, 13.183], [3.509, 5.338, 10.533], [2.245, 6.961, 5.831], [9.739, 0.756, 5.044], [0.736, 1.234, 10.968], [6.601, 0.067, 10.348], [4.377, 3.445, 6.612], [8.325, 4.834, 6.393], [2.793, 5.748, 6.759], [3.972, 4.904, 5.98], [1.731, 2.239, 8.683], [9.006, 8.667, 5.372], [6.195, 8.919, 13.153], [4.978, 1.108, 12.356], [6.05, 4.673, 8.621], [6.485, 0.798, 11.806], [5.438, 9.182, 6.449], [8.047, 7.608, 6.169], [8.058, 1.578, 6.815], [2.812, 2.83, 11.096], [3.724, 7.88, 10.224], [2.16, 9.079, 7.582], [0.265, 2.458, 6.621], [9.608, 6.411, 8.404], [4.755, 3.789, 8.173], [6.9, 3.846, 9.715], [2.152, 4.823, 12.767], [0.89, 10.1, 11.147], [3.973, 8.956, 5.773], [9.062, 3.809, 11.331], [6.451, 1.424, 6.693], [7.199, 2.229, 11.795], [2.349, 1.932, 13.891], [10.213, 9.863, 7.252], [10.093, 4.987, 11.005], [0.776, 4.049, 10.373], [1.187, 9.284, 5.174], [5.602, 6.105, 9.23], [1.58, 2.117, 15.291], [9.506, 5.06, 7.505], [9.434, 5.991, 9.915], [3.297, 4.263, 11.681], [5.422, 9.258, 8.092], [1.712, 4.614, 7.231], [3.032, 2.526, 6.499], [6.487, 8.022, 6.042], [5.645, 2.652, 5.981], [4.05, 6.492, 9.52], [9.346, 2.083, 5.955], [3.34, 6.514, 8.072], [2.411, 8.58, 6.046], [6.914, 4.845, 7.24], [7.119, 10.226, 12.827], [8.411, 7.38, 7.778], [0.565, 9.485, 9.696], [-0.025, 9.232, 12.217], [1.44, 2.542, 10.264], [0.404, 7.352, 8.175], [8.251, 6.157, 5.456], [1.647, 2.975, 7.253], [6.047, 0.08, 5.889], [3.8, 9.267, 11.048], [5.942, 1.275, 8.226], [7.464, 3.703, 11.227], [10.173, 9.781, 5.63], [5.526, 10.507, 9.133], [8.738, 3.546, 5.471], [4.131, 10.438, 9.954], [0.667, 8.96, 8.195], [0.634, 8.38, 14.995], [2.378, 9.718, 11.646], [4.47, 3.869, 12.699], [6.98, 7.582, 12.734], [1.161, 4.523, 22.209], [8.158, 4.517, 22.215], [-0.591, 0.382, 21.918], [-0.586, 7.106, 23.311], [6.158, 7.866, 19.62], [8.591, 4.369, 14.207], [6.412, 5.632, 21.93], [4.787, 9.104, 16.338], [6.412, 0.383, 21.924], [4.663, 5.963, 23.742], [-0.607, 3.103, 21.726], [2.91, 1.854, 23.31], [-0.32, 8.92, 17.444], [1.159, 0.714, 23.728], [4.76, 7.148, 16.686], [4.658, 3.151, 23.695], [-0.097, 6.246, 16.626], [1.169, 8.406, 23.674], [2.928, 8.356, 21.722], [-0.595, 1.855, 23.31], [9.616, 6.915, 19.341], [2.919, 7.109, 23.31], [3.268, 2.216, 18.654], [8.164, 8.404, 23.688], [5.862, 8.964, 14.727], [1.165, 5.967, 23.734], [1.152, 3.153, 23.676], [4.664, 9.768, 22.206], [8.975, 5.647, 17.982], [8.161, 0.708, 23.735], [2.913, 0.383, 21.916], [4.669, 8.405, 23.685], [7.092, 0.357, 18.485], [6.157, 5.866, 16.57], [4.664, 4.518, 22.218], [0.303, 3.187, 15.348], [2.9, 3.862, 19.512], [1.046, 3.97, 20.182], [4.529, 2.308, 17.064], [4.655, 0.708, 23.733], [2.086, 5.541, 14.85], [2.465, 5.114, 18.057], [6.408, 1.855, 23.317], [6.39, 8.931, 17.993], [8.16, 9.768, 22.208], [3.169, 9.588, 15.176], [8.167, 5.961, 23.739], [2.918, 3.104, 21.729], [2.83, 9.091, 17.621], [2.916, 5.63, 21.925], [1.297, 4.739, 16.596], [5.252, 0.453, 17.125], [4.703, 4.472, 20.16], [8.333, 4.238, 19.875], [8.151, 3.152, 23.693], [6.406, 3.101, 21.732], [1.162, 9.772, 22.202], [7.976, 9.431, 19.949], [-0.59, 5.629, 21.924], [3.137, 8.746, 19.567], [4.788, 9.687, 20.064], [-0.623, 8.804, 19.428], [8.646, 1.441, 14.804], [-0.213, 3.964, 17.903], [7.983, 0.723, 16.759], [-0.674, 2.938, 19.614], [4.333, 7.199, 19.551], [-0.592, 8.354, 21.725], [6.416, 7.108, 23.317], [6.353, 4.003, 19.244], [6.418, 8.353, 21.727], [8.0, 6.968, 16.646], [2.564, 2.965, 16.295], [1.105, 0.726, 15.974], [8.906, 1.289, 19.167], [4.845, 8.986, 12.239], [9.133, 7.202, 14.17], [0.128, 7.674, 13.173], [6.926, 4.947, 12.089], [8.458, 0.428, 15.586], [9.474, 7.945, 15.949], [10.326, 6.054, 12.206], [7.883, 4.186, 16.836], [8.711, 9.742, 15.266], [6.85, 6.05, 18.737], [1.195, 9.408, 20.054], [4.953, 2.351, 15.083], [6.277, 5.716, 14.643], [1.707, 9.498, 16.096], [8.852, 3.292, 15.456], [6.175, 2.114, 18.776], [4.166, 2.234, 13.511], [5.289, 4.188, 17.466], [2.102, 5.812, 13.613], [7.525, 5.996, 13.43]]}, "run_times": ["melt and quench of 2 cells with the learned potential PET-MAD, 64 runs (168 atoms): 2,254 to 6,858 s each on 4 vCPUs (AMD EPYC, Intel Xeon).", "r²SCAN relaxation, 124 runs (168 atoms): 97 to 1,110 s each on 16 vCPUs (AMD EPYC, Intel Xeon).", "HSE06 single point, 4 runs (168 atoms): 434 to 783 s each on 16 vCPUs (AMD EPYC, Intel Xeon)."]}